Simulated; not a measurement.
{"formula": "BaNb7O9", "space_group": "P4/mmm", "property": "electric field gradients and quadrupole couplings", "method": {"name": "r²SCAN", "program": "dft", "known_error": "In our tests on 74 crystals, 83 quadrupole couplings of various elements lay typically 10% from the measured ones, and within 25% four times in five, though small ones can be far off."}, "notes": ["The gradients are for atoms at rest. Vzz is the tensor's principal value of largest size. A coupling is the size of eQVzz/h, for the isotope's tabulated quadrupole moment Q (Stone, IAEA, INDC(NDS)-0833, 2021). A site's number counts its element's sites in the structure's order."], "caution": "Some of these results are doubtful; see the notes after them.", "structure": {"cell": {"a": 4.2, "c": 12.451}, "sites": [["Ba", "1a", 0, 0, 0], ["Nb", "1d", 0.5, 0.5, 0.5], ["Nb", "2h", 0.5, 0.5, 0.1684], ["Nb", "4i", 0, 0.5, 0.3284], ["O", "1c", 0.5, 0.5, 0], ["O", "2e", 0, 0.5, 0.5], ["O", "2g", 0, 0, 0.3344], ["O", "4i", 0, 0.5, 0.1609]], "relaxed_in": "r²SCAN", "starting_structure": "a measured one from the Crystallography Open Database"}, "values": {"sites": {"Ba": {"Vzz_1e21_V_per_m2": 1.31, "asymmetry": 0.0, "isotope": "137Ba", "quadrupole_coupling_size_MHz": 7.45, "highest_NQR_line_MHz": 3.72}, "Nb1": {"Vzz_1e21_V_per_m2": -8.98, "asymmetry": 0.0, "Vzz_axis": "along c", "isotope": "93Nb", "quadrupole_coupling_size_MHz": 69.5, "highest_NQR_line_MHz": 11.6}, "Nb2": {"Vzz_1e21_V_per_m2": -11.9, "asymmetry": 0.0, "Vzz_axis": "along c (towards a neighbouring O)", "isotope": "93Nb", "quadrupole_coupling_size_MHz": 91.8, "highest_NQR_line_MHz": 15.3}, "Nb3": {"Vzz_1e21_V_per_m2": -14.0, "asymmetry": 0.27, "Vzz_axis": "at right angles to c", "isotope": "93Nb", "quadrupole_coupling_size_MHz": 108, "highest_NQR_line_MHz": 18.0}, "O1": {"Vzz_1e21_V_per_m2": 4.23, "asymmetry": 0.0, "isotope": "17O", "quadrupole_coupling_size_MHz": 2.62, "highest_NQR_line_MHz": 0.786}, "O2": {"Vzz_1e21_V_per_m2": -1.77, "asymmetry": 0.21, "isotope": "17O", "quadrupole_coupling_size_MHz": 1.1, "highest_NQR_line_MHz": 0.326}, "O3": {"Vzz_1e21_V_per_m2": -1.8, "asymmetry": 0.0, "isotope": "17O", "quadrupole_coupling_size_MHz": 1.12, "highest_NQR_line_MHz": 0.335}, "O4": {"Vzz_1e21_V_per_m2": 1.03, "asymmetry": 0.47, "isotope": "17O", "quadrupole_coupling_size_MHz": 0.638, "highest_NQR_line_MHz": 0.184}}}, "ground_state": {"method": "r²SCAN", "program": "dft", "energy_above_hull_meV_per_atom": 0, "magnetic_order": "none"}, "notes_on_the_results": {"notes": ["At Nb1, a coarser mesh of k-points changes the gradient by 6%.", "By Löwdin's projections, Nb1's d orbitals hold 3.86 electrons, and dxy + dx²−y² − (dxz + dyz)/2 − dz² is −0.85, with z along the axis of Vzz; Nb2's d orbitals hold 3.60 electrons, and dxy + dx²−y² − (dxz + dyz)/2 − dz² is −0.56, with z along the axis of Vzz; Nb3's d orbitals hold 3.86 electrons, and dxy + dx²−y² − (dxz + dyz)/2 − dz² is −0.95, with z along the axis of Vzz. These counts move charge from anions to cations, so they compare only between sites with like neighbours, and to about 0.03 electron. A positive imbalance makes Vzz more positive, but uneven p orbitals, which aren't counted, often outweigh it.", "At Ba, O1, O2, O3 and O4, a coarser mesh of k-points may change the gradient by up to a quarter, or by 0.04 × 10²¹ V/m² where it is small."]}, "run_times": {"this_property": ["r²SCAN single point with electric field gradients (17 atoms, 864 k-points): 14 s on 16 vCPUs (AMD EPYC).", "r²SCAN single point with electric field gradients (17 atoms, 392 k-points): 19 s on 4 vCPUs (AMD EPYC).", "r²SCAN single point (17 atoms, 392 k-points): 24 s on 4 vCPUs (AMD EPYC).", "Together these used 6.6 vCPU-minutes."]}}